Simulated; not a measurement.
{"formula": "LaRh4Bi12", "space_group": "Im-3", "property": "orbital make-up of the electronic states", "method": {"name": "r²SCAN+rVV10, with Löwdin's projections of the states", "program": "our DFT code", "known_error": "In our tests on 61 crystals, our DFT code and VASP agreed within 0.05 eV on a centre and 1 point on a share nine times in ten, but another choice of orbitals often changes a share by 10 to 60% of itself, and typically moves a centre by 0.1 eV, or by 0.3 for an early metal's d and 0.7 for a metal's p."}, "notes": ["Our DFT code projects the states on free atoms' orbitals, made orthogonal by Löwdin's method, and our own script averages over energy, so counts and shares are approximate.", "A shell's centre is the mean energy of the middle 80% of its filled states, over all its element's atoms, and its marks are the means around their 10% and 90% points. Its count includes its share of the bonds, so a formally empty shell has one too.", "Energies are from the Fermi level, and states are counted down to −12 eV, or −17 for La 5d, Bi 6s and Bi 6p. A shell may have gaps between its marks, so its centre is a mean and needn't be a level. Weight in a distant band can pull a mark far out, and the centre too.", "Densities of states are of both spins, and are converged to about 5%, except beside narrow peaks and in dips. Those at the Fermi level are averaged over about 0.1 eV, so beside a steep edge they take in its tail.", "The rest of the states lies in shells that aren't named, such as most elements' outer s, or in no orbital, as between the atoms. Most metals' empty p shells aren't projected on, so their neighbours' counts and shares take in part of that weight.", "The d shell of La is wide enough to take in part of the neighbours' states, so its weight in the filled states and at the Fermi level can be too high.", "The f shell of La is empty in the free atom, so its count is mixed in from other states, and its weight in the filled states and at the Fermi level depends much on the projection.", "These states are calculated without spin–orbit coupling, which would split Bi 6p."], "caution": "The crystal's structure or ground state is in some doubt; see the notes after the results.", "structure": {"cell": {"a": 9.736}, "sites": [["La", "2a", 0, 0, 0], ["Rh", "8c", 0.25, 0.25, 0.25], ["Bi", "24g", 0, 0.1591, 0.3344]], "relaxed_in": "r²SCAN+rVV10", "starting_structure": "a calculated one from the Alexandria database"}, "values": {"filled_shells": {"La 5d": {"electrons_per_atom": 2.0, "centre_eV": null, "lower_mark_eV": null, "upper_mark_eV": -0.6}, "La 4f": {"electrons_per_atom": 0.2, "centre_eV": -1.41, "lower_mark_eV": -4.2, "upper_mark_eV": -0.1}, "Rh 4d": {"electrons_per_atom": 8.4, "centre_eV": -2.84, "lower_mark_eV": -4.4, "upper_mark_eV": -1.5}, "Bi 6s": {"electrons_per_atom": 1.8, "centre_eV": -11.25, "lower_mark_eV": -12.7, "upper_mark_eV": -7.1}, "Bi 6p": {"electrons_per_atom": 3.1, "centre_eV": -3.16, "lower_mark_eV": -6.2, "upper_mark_eV": -1.1}}, "states_at_the_fermi_level_per_eV_per_atom": 0.56, "mean_states_per_eV_per_atom_in_ranges_from_the_fermi_level": {"−1.5 to 0 eV": 0.46, "−0.3 to 0 eV": 0.54, "0 to 0.3 eV": 0.75, "0 to 1.5 eV": 0.94}, "shares_at_the_fermi_level_percent": {"Bi 6p": 44, "Rh 4d": 29, "Bi 6s": 10, "La 5d": 10, "La 4f": 2, "the rest": 4}, "states_at_the_fermi_level_per_eV_per_atom_of_its_element": {"La 5d": 1.0, "La 4f": 0.19, "Rh 4d": 0.7, "Bi 6s": 0.083, "Bi 6p": 0.35}}, "ground_state": {"method": "r²SCAN+rVV10", "program": "our DFT code", "energy_above_hull_meV_per_atom": 34, "magnetic_order": "none"}, "notes_on_the_results": {"notes": ["Part of La 5d lies far down, among the s bands, which pull its lower mark down to −9.4 eV, and can pull its centre too, which comes out at −2.89 eV, so neither is given as a value.", "Within 1.5 eV of the Fermi level the density of states, per eV and atom and averaged over about 0.1 eV, is highest (2.41) at +1.35 eV. It stays above half of that from +1.07 to +1.48 eV. Within 1.5 eV of the Fermi level it is lowest (0.020) at −0.50 eV.", "The remaining notes are on the crystal's structure and ground state.", "Spin–orbit coupling takes the ground state's density of states at the Fermi level from 0.56 to 0.73 per eV per atom. So large a change may come from a sharp peak, and is then unreliable."]}, "run_times": {"this_property": ["Our DFT code, r²SCAN+rVV10 single point with density of states (17 atoms, 5×5×5 k-mesh, 10×10×10 k-mesh for the density of states): 34 s on 16 vCPUs (AMD EPYC)."]}}